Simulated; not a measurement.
{"material": "amorphous TiO₂", "defect": "interstitial H", "method": "These results are calculated by density functional theory, in the hybrid HSE06 unless a key names another functional. The film is modelled by 6 periodic cells, with no surface, which were chosen from 8 for a low energy and a wide gap. First the learned potential PET-MAD-S 1.6 quenched them from the melt at about 50 K/ps, with springs to keep hot anions from pairing. r²SCAN then aged each by keeping whichever of over 100 local disturbances lowered it, and r²SCAN+rVV10 relaxed it to zero stress. Plain r²SCAN then relaxed its atoms once more. Each site is a random hollow of a cell. The film only relaxes about the defect, and isn't melted or annealed with it, so an impurity that was there during growth may be bonded otherwise. The search can move the defect by a bond or more, and to another place at each charge. Our plane-wave PAW DFT code relaxed each charge at fixed volume and spin, first in r²SCAN (500 eV) from distorted starts and from the neighbouring charges' structures, and then in HSE06 (450 eV) from the best of those, at Γ. Spin–orbit coupling and zero-point motion are left out. Charged cells have Kumagai and Oba's correction, and vertical levels that of Gake et al., both in our own code, with the film's dielectric constants from perturbation theory in r²SCAN, at Γ in one to three of its cells. A carrier that is trapped away from the defect gets a point charge of its own, even in a neutral cell. Where such a neutral has one pair and no spin, the defect's point charge is shifted by the dipole of the ions' moves. With a distant carrier the correction is rough, and can be off by more than the error stated below.", "known_error": "In our tests, mostly on vacancies, H and main-group guests in oxides and nitrides, a site's thermodynamic level in HSE06 moved by 0.05 eV in VASP at the same structures (root mean square), by 0.2 in a cell four times as large, and by 0.2 with 60% more starts, which moved a mean of six sites by 0.1. Most hardly moved, and a few by 1 eV or more. Those starts moved HSE06's vertical levels by 0.4 eV, and formation energies in both HSE06 and r²SCAN by 0.2, apart from two sites in Si₃N₄. Where we compared them, HSE06's gaps of such cells lay from about 1.5 eV under measured ones (SiO₂ and AlN) to about 1 over (Nb₂O₅), so whether a level near an edge is in a real film's gap isn't settled.", "check_against_measurements": "In HSE06, eleven vertical levels in amorphous oxides were 0.9 eV from measured absorption, photoemission and detrapping energies (root mean square), which misses our bar of 0.6, though an absorption also has the attraction that these leave out. The error in a change was 1.2 eV, against 2.1 for predicting none. HSE06's thermodynamic levels in two silicate glasses failed against redox potentials in melts: under 80% of pairs were in order, and changes were worse than predicting none. A melt compensates each charge and these cells don't, and the errors follow the defect's charge, by about 1 eV for each unit.", "definitions": "A level is the Fermi level at which two relaxed charges are equal in energy, whatever barrier lies between them. A vertical level keeps the atoms of its first charge, and has no attraction between electron and hole. Each method's edges are its own highest filled and lowest empty levels of the same cell with nothing added. They can be tail states, and they and the film's own traps can lie on the miscoordinated atoms that a fast quench leaves. U is the level at which a charge gains an electron less that at which it loses one. It is given only at sites where every carrier is on or beside the defect, so its mean needn't be the difference of the mean levels. A carrier counts as spread if under about half of it lies in a sphere of 15 atoms' volume. So small a cell can't hold a shallow, hydrogen-like state. A state with no unpaired electron is spin-restricted. Each method has its own state of each charge, which is the lowest that it found before any correction, except that one with a spread carrier has to be 0.7 eV lower to count, and one with a carrier trapped elsewhere 0.5 eV. Charges that weren't tried can be lower, as the film itself can trap further carriers. A bond is any contact within 0.45 Å of the covalent radii's sum that no third atom bridges at over 80°. But two cations, or two anions, that have two N or O neighbours in common count as bonded only if they share a filled orbital near the gap. Formation energies have the Fermi level at the method's own valence edge, and exchange atoms with H₂ molecules. They leave out what the glass itself gained, where undoing the defect shows a gain. An atom's spin or share is that in its Voronoi cell. Where a state lists contacts between the film's cations, two that have an N or O neighbour in common appear only if they share a filled orbital near the gap. A real bond can be missing from that list.", "charges_tried": ["+1", "0", "−1"], "site": "1 of 12", "place_angstrom": [1.58, 1.6, 0.65], "the_host_cells_atoms_by_number_of_bonds_in_r2scan": {"O": {"2": 14, "3": 55, "4": 3}, "Ti": {"4": 1, "5": 11, "6": 22, "7": 2}}, "structure_before_relaxing_made_from_the_r2scan_host": {"lattice_angstrom": [[10.664, 0.099, 0.021], [0.099, 10.546, 0.112], [0.021, 0.118, 11.075]], "positions_angstrom": {"O1": [8.8, 3.4, 10.56], "O2": [9.72, 7.33, 10.16], "O3": [4.75, 6.49, 8.78], "O4": [3.1, 1.81, 10.62], "O5": [5.94, 9.86, 2.09], "O6": [5.13, 2.06, 8.07], "O7": [6.82, 10.5, 8.27], "O8": [3.29, 4.92, 2.75], "O9": [7.16, 10.32, 5.16], "O10": [10.29, 5.09, 1.02], "O11": [1.79, 2.48, 8.04], "O12": [2.86, 7.14, 7.31], "O13": [4.77, 0.85, 5.67], "O14": [10.26, 10.37, 5.11], "O15": [7.7, 7.9, 4.35], "O16": [4.46, 7.49, 2.28], "O17": [3.17, 9.18, 0.49], "O18": [6.52, 1.99, 11.0], "O19": [8.03, 10.03, 11.21], "O20": [10.56, 7.24, 7.83], "O21": [1.97, 7.42, 9.89], "O22": [2.68, 9.36, 2.98], "O23": [3.44, 0.05, 8.22], "O24": [3.84, 6.53, 4.94], "O25": [1.55, 10.35, 9.68], "O26": [4.18, 1.03, 3.21], "O27": [5.15, 9.0, 4.48], "O28": [8.65, 10.0, 3.05], "O29": [1.54, 6.83, 1.8], "O30": [9.84, 3.79, 7.91], "O31": [1.67, 1.27, 3.7], "O32": [7.6, 3.96, 4.65], "O33": [9.68, 2.14, 3.57], "O34": [9.09, 7.87, 1.73], "O35": [2.23, 4.7, 11.14], "O36": [9.08, 6.11, 3.54], "O37": [8.79, 5.57, 6.03], "O38": [9.51, 9.46, 8.94], "O39": [1.17, 9.17, 7.6], "O40": [0.3, 9.16, 2.86], "O41": [4.83, 3.27, 4.34], "O42": [8.1, 3.45, 1.87], "O43": [4.47, 4.78, 6.66], "O44": [0.3, 9.07, 0.34], "O45": [8.47, 1.62, 6.17], "O46": [6.2, 7.94, 11.08], "O47": [2.41, 3.32, 5.16], "O48": [3.74, 4.14, 9.2], "O49": [6.92, 1.63, 3.42], "O50": [5.19, 10.28, 10.47], "O51": [0.47, 2.68, 10.43], "O52": [5.61, 3.86, 1.54], "O53": [7.49, 5.64, 0.33], "O54": [6.21, 4.44, 9.73], "O55": [10.56, 7.53, 4.98], "O56": [2.18, 8.62, 5.2], "O57": [6.32, 6.72, 5.97], "O58": [9.71, 1.13, 1.04], "O59": [5.24, 8.75, 7.02], "O60": [1.5, 4.92, 8.7], "O61": [6.12, 5.5, 3.34], "O62": [4.41, 6.05, 11.19], "O63": [0.78, 4.79, 3.56], "O64": [0.85, 3.05, 1.94], "O65": [8.29, 8.88, 6.92], "O66": [8.31, 1.38, 9.09], "O67": [10.45, 3.67, 5.52], "O68": [1.2, 5.61, 6.14], "O69": [10.38, 1.09, 7.86], "O70": [7.39, 6.85, 8.74], "O71": [2.15, 0.57, 5.9], "O72": [7.06, 3.81, 7.34], "Ti73": [9.82, 2.92, 1.1], "Ti74": [3.1, 5.91, 9.79], "Ti75": [6.64, 3.42, 3.13], "Ti76": [5.33, 3.8, 8.12], "Ti77": [3.32, 10.65, 10.24], "Ti78": [4.73, 5.55, 1.94], "Ti79": [8.93, 7.76, 8.34], "Ti80": [7.44, 5.97, 4.61], "Ti81": [0.98, 4.05, 7.27], "Ti82": [3.41, 1.68, 4.71], "Ti83": [3.72, 8.1, 3.95], "Ti84": [9.38, 8.11, 3.58], "Ti85": [5.81, 10.7, 3.7], "Ti86": [1.64, 8.59, 1.57], "Ti87": [0.62, 2.85, 3.87], "Ti88": [0.65, 8.61, 9.5], "Ti89": [4.6, 6.89, 6.95], "Ti90": [1.29, 10.05, 4.34], "Ti91": [9.83, 2.5, 9.2], "Ti92": [6.24, 6.41, 10.04], "Ti93": [1.54, 0.41, 7.6], "Ti94": [1.39, 4.95, 1.73], "Ti95": [1.28, 7.54, 6.52], "Ti96": [9.12, 6.42, 0.58], "Ti97": [3.77, 4.58, 4.9], "Ti98": [5.05, 0.29, 7.38], "Ti99": [10.35, 5.62, 4.93], "Ti100": [9.4, 9.91, 1.3], "Ti101": [5.06, 8.83, 0.93], "Ti102": [8.68, 0.77, 4.37], "Ti103": [2.23, 3.2, 9.84], "Ti104": [8.46, 3.6, 6.33], "Ti105": [6.75, 8.65, 5.86], "Ti106": [7.0, 3.58, 0.18], "Ti107": [6.84, 0.49, 10.09], "Ti108": [8.76, 10.77, 7.73], "H109": [1.58, 1.6, 0.65]}}, "gap_in_hse06_ev": 4.27, "gap_in_r2scan_ev": 3.01, "levels": [{"charges": "+1/0", "above_valence_edge_in_hse06_ev": 3.71, "below_conduction_edge_in_hse06_ev": 0.56, "above_valence_edge_in_r2scan_ev": 3.23, "notes_on_hse06": ["Here the spin changes on the atoms beside the H, and hardly on the H itself."]}, {"charges": "0/−1", "above_valence_edge_in_hse06_ev": 3.55, "below_conduction_edge_in_hse06_ev": 0.72, "above_valence_edge_in_r2scan_ev": 3.42, "notes_on_hse06": ["Here a carrier lies mainly on the film's atoms beyond the defect's first neighbours at charge −1, in a trap that the film has anyway or that the defect made."]}, {"charges": "+1/−1", "above_valence_edge_in_hse06_ev": 3.63, "below_conduction_edge_in_hse06_ev": 0.64, "above_valence_edge_in_r2scan_ev": 3.32, "notes_on_hse06": ["Here a carrier lies mainly on the film's atoms beyond the defect's first neighbours at charge −1, in a trap that the film has anyway or that the defect made."]}], "vertical_levels": [{"from_charge": "0", "to_charge": "+1", "above_valence_edge_in_hse06_ev": 2.4, "below_conduction_edge_in_hse06_ev": 1.86}], "states_in_hse06": [{"charge": "+1", "unpaired_electrons": 0, "carriers": "on or beside the defect", "lowest_of_the_charges_tried_at_fermi_levels": "below 3.63 eV", "formation_energy_in_hse06_ev": -3.6, "formation_energy_in_r2scan_ev": -2.85, "correction_included_in_hse06_ev": 0.06, "bonds_of_the_added_H": "O at 0.96 Å", "unpaired_electrons_tried_in_either_method": [0], "starts": {"HSE06": 1, "r²SCAN": 33}, "largest_force_ev_per_angstrom": 0.009, "relaxed_positions_of_atoms_that_moved_over_0.15_angstrom": {"O12": [2.8, 6.94, 7.44], "O20": [10.42, 7.2, 7.59], "O62": [4.6, 6.02, 11.26], "O63": [0.64, 4.63, 3.45], "O64": [0.97, 2.92, 1.88], "Ti73": [9.73, 3.03, 0.97], "Ti74": [2.87, 6.1, 9.12], "Ti81": [0.95, 3.95, 7.14], "Ti88": [0.65, 8.75, 9.59], "Ti103": [2.24, 3.36, 9.83], "H109": [1.52, 2.22, 1.52]}}, {"charge": "0", "unpaired_electrons": 1, "carriers": "on or beside the defect", "formation_energy_in_hse06_ev": 0.11, "formation_energy_in_r2scan_ev": 0.37, "bonds_of_the_added_H": "O at 0.97 Å", "atoms_with_most_spin": [{"atom": "Ti73", "spin": 0.86, "from_the_added_atom_angstrom": 2.5, "bonds": "O at 1.97, O at 2.00, O at 2.05, O at 2.06, O at 2.17, O at 2.22, O at 2.49 Å"}], "other_minima": [{"uncorrected_energy_over_this_in_hse06_ev": -0.2, "unpaired_electrons": 1, "carriers": "some trapped elsewhere in the film"}, {"uncorrected_energy_over_this_in_hse06_ev": -0.09, "unpaired_electrons": 1, "carriers": "some trapped elsewhere in the film"}], "unpaired_electrons_tried_in_either_method": [1], "starts": {"HSE06": 4, "r²SCAN": 26}, "largest_force_ev_per_angstrom": 0.029, "relaxed_positions_of_atoms_that_moved_over_0.15_angstrom": {"O47": [2.42, 3.34, 5.36], "O58": [10.09, 0.95, 0.93], "O60": [1.49, 4.8, 8.59], "Ti81": [1.04, 3.94, 7.15], "Ti100": [9.37, 9.76, 1.3], "H109": [0.17, 0.75, 0.29]}}, {"charge": "−1", "unpaired_electrons": 2, "carriers": "some trapped elsewhere in the film", "lowest_of_the_charges_tried_at_fermi_levels": "above 3.63 eV", "formation_energy_in_hse06_ev": 3.66, "formation_energy_in_r2scan_ev": 3.8, "correction_included_in_hse06_ev": 0.0, "bonds_of_the_added_H": "O at 0.97 Å", "atoms_with_most_spin": [{"atom": "Ti108", "spin": 0.88, "from_the_added_atom_angstrom": 4.5, "bonds": "O at 1.96, O at 2.04, O at 2.07, O at 2.11, O at 2.15, O at 2.18 Å"}, {"atom": "Ti73", "spin": 0.86, "from_the_added_atom_angstrom": 2.4, "bonds": "O at 1.99, O at 1.99, O at 2.04, O at 2.06, O at 2.15, O at 2.25, O at 2.44 Å"}], "other_minima": [{"uncorrected_energy_over_this_in_hse06_ev": 0.49, "unpaired_electrons": 0}, {"uncorrected_energy_over_this_in_hse06_ev": 0.97, "unpaired_electrons": 0, "carriers": "on or beside the defect"}], "unpaired_electrons_tried_in_either_method": [0, 2], "starts": {"HSE06": 3, "r²SCAN": 26}, "largest_force_ev_per_angstrom": 0.033, "relaxed_positions_of_atoms_that_moved_over_0.15_angstrom": {"O45": [8.48, 1.73, 6.01], "O58": [10.09, 0.95, 0.95], "Ti100": [9.36, 9.76, 1.31], "H109": [0.15, 0.77, 0.29]}}]}